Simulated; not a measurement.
{"formula": "Li4WO5", "space_group": "P-1", "property": "lattice thermal conductivity", "of": {"temperature_K": 300}, "method": {"name": "the phonons' Boltzmann equation with three-phonon, four-phonon and isotope scattering, and wave-like tunnelling between branches, on forces from r²SCAN", "program": "The DFT code, phono3py 4.13 and FourPhonon 1.3, with our own scripts for the force constants", "known_error": "In our test of r²SCAN near 300 K on 7 crystals with such strongly damped phonons, it was typically a factor of 1.4 from the measured value, and mostly too low."}, "notes": ["The crystal is taken as perfectly ordered, and any mixing of its elements on one kind of site, as in a solid solution, would usually lower the conductivity, and greatly if their masses differ widely.", "The conductivity is a mean over directions, for the perfect lattice as it is at 0 K, whether or not that survives to this temperature.", "The force constants were fitted to the forces in 142 randomly displaced supercells, with Born charges found by perturbation theory with r²SCAN.", "The strongest bonds set the cubic forces' share, which says little of a loosely held atom.", "The carriers' medians are weighted by the heat that each mode carries, and that of the free path needn't be the product of the other two. These medians follow whichever modes still carry the heat, so more scattering can raise them.", "Branches are counted from the lowest at each wavevector.", "The phonons' mesh has 405 wavevectors, and a listed mode's share of the heat is that of all its equivalent wavevectors together. The modes nearest Γ also stand for the longer waves that the mesh misses, so their shares, and those of the lowest frequencies, depend on the mesh.", "Tunnelling between branches is in the conductivity, and is left out of the shares of the heat and of the medians.", "Wavevectors q are in the reciprocal axes of the conventional cell.", "The values leave out spin–orbit coupling.", "The remaining notes are on the crystal's structure and ground state.", "In a wide-gap oxide of Ti, V, Nb, Ta, Mo or W, the gap in r²SCAN is typically 0 to 15% below the measured edge of absorption, by our tests."], "caution": "Some of these results are doubtful; see the notes after them.", "structure": {"cell": {"a": 5.059, "b": 5.094, "c": 7.703, "alpha": 108.5, "beta": 101.8, "gamma": 101.29}, "sites": [["Li", "1a", 0, 0, 0], ["Li", "1f", 0.5, 0, 0.5], ["Li", "2i", 0.0703, 0.1929, 0.6977], ["Li", "2i", 0.1945, 0.3846, 0.3893], ["Li", "2i", 0.2788, 0.5965, 0.0982], ["W", "2i", 0.3917, 0.7795, 0.7821], ["O", "2i", 0.0737, 0.6094, 0.8451], ["O", "2i", 0.1663, 0.8118, 0.5722], ["O", "2i", 0.2779, 0.0107, 0.249], ["O", "2i", 0.3684, 0.1752, 0.9583], ["O", "2i", 0.4494, 0.4313, 0.664]], "relaxed_in": "r²SCAN", "starting_structure": "a calculated one from the Open Quantum Materials Database"}, "values": {"conductivity_W_per_m_K": 2.4, "conductivity_by_axis_W_per_m_K": {"a": 2.7, "b": 2.1, "c": 2.3}, "principal_conductivities_W_per_m_K": [2.0, 2.5, 2.9], "isotopically_pure_conductivity_W_per_m_K": 2.5, "conductivity_in_100_nm_grains_W_per_m_K": 2.0, "conductivity_by_axis_within_one_100_nm_grain_W_per_m_K": {"a": 2.3, "b": 1.7, "c": 2.0}, "frequency_below_which_heat_is_carried_in_100_nm_grains_cm-1": {"50%": 67, "90%": 410}, "percent_of_heat_by_the_lowest_three_branches_in_100_nm_grains": 67, "lattice_thermal_diffusivity_mm2_per_s": 0.7, "isochoric_heat_capacity_MJ_per_m3_K": 3.47, "heat_carriers": {"median_free_path_nm": 18, "median_speed_km_per_s": 3.5, "median_lifetime_ps": 5.0, "percent_of_heat_capacity_that_carries_half_the_heat": 0.3}, "frequency_below_which_heat_is_carried_cm-1": {"50%": 57, "90%": 321}, "percent_of_heat_by_frequency_cm-1": {"0 to 100": 77, "100 to 200": 9, "200 to 300": 4, "300 to 400": 3, "400 to 500": 3, "500 to 600": 1, "over 600": 4}, "percent_of_heat_by_branch": {"1": 15, "2": 40, "3": 20, "4": 9, "5": 1, "6": 0, "7 to 60": 15}, "modes_that_carry_the_most_heat": [{"branch": 2, "at": "q = (0, 1/9, 0)", "equivalent_wavevectors": 2, "frequency_cm-1": 33, "speed_km_per_s": 4.1, "lifetime_ps": 42, "percent_of_heat": 7.7}, {"branch": 2, "at": "q = (1/9, 0, 0)", "equivalent_wavevectors": 2, "frequency_cm-1": 30, "speed_km_per_s": 3.9, "lifetime_ps": 31, "percent_of_heat": 5.0}, {"branch": 2, "at": "q = (0, 0, 1/5)", "equivalent_wavevectors": 2, "frequency_cm-1": 38, "speed_km_per_s": 3.9, "lifetime_ps": 20, "percent_of_heat": 3.8}, {"branch": 3, "at": "q = (1/9, 0, 0)", "equivalent_wavevectors": 2, "frequency_cm-1": 49, "speed_km_per_s": 5.9, "lifetime_ps": 9.4, "percent_of_heat": 3.5}, {"branch": 3, "at": "q = (0, 1/9, 0)", "equivalent_wavevectors": 2, "frequency_cm-1": 44, "speed_km_per_s": 5.4, "lifetime_ps": 8.0, "percent_of_heat": 2.5}, {"branch": 2, "at": "q = (1/9, −1/9, 0)", "equivalent_wavevectors": 2, "frequency_cm-1": 36, "speed_km_per_s": 4.1, "lifetime_ps": 14, "percent_of_heat": 2.5}, {"branch": 2, "at": "q = (1/9, −1/9, 1/5)", "equivalent_wavevectors": 2, "frequency_cm-1": 52, "speed_km_per_s": 3.8, "lifetime_ps": 16, "percent_of_heat": 2.3}, {"branch": 3, "at": "q = (1/9, −1/9, 0)", "equivalent_wavevectors": 2, "frequency_cm-1": 52, "speed_km_per_s": 5.6, "lifetime_ps": 6.5, "percent_of_heat": 2.2}], "heat_capacity_weighted_anharmonic_linewidth_percent_of_frequency": 5.9, "that_linewidth_without_four_phonon_scattering_percent": 3.5, "cubic_forces_at_classical_thermal_displacements_percent_of_harmonic": 17, "four_phonon_percent_of_heat_carrying_phonons_scattering": 13, "tunnelling_percent_of_conductivity": 27}, "ground_state": {"method": "r²SCAN", "program": "dft", "energy_above_hull_meV_per_atom": 0, "magnetic_order": "none"}, "notes_on_the_results": {"notes": ["The direction of the lowest principal value lies 26° from b.", "The conductivity would be 17% higher without four-phonon scattering, and unchanged in the relaxation-time approximation.", "Our own correction for the longest sound waves, which phono3py's mesh samples poorly, gives 14% of the conductivity.", "The grains' walls are taken to scatter every phonon. The conductivity in grains includes 0.66 W/(m K) of tunnelling, which was calculated again with the walls' scattering added to the modes' widths. The values by axis within one grain include tunnelling.", "Tunnelling isn't calculated again for the mean values without four-phonon scattering and with one isotope of each element, but is held at 0.66 W/(m K).", "By the fitted force constants, the lowest optical mode at Γ is 71 cm⁻¹, with 84% of its kinetic energy on W and 10% on O; and the lowest mode of the waves that double the cell, at q = (0, 0, 1/2), is 51 cm⁻¹, with 75% of its kinetic energy on W and 16% on O. A mode can be low because its atoms are heavy, so these shares needn't show which atom is held most loosely.", "At 300 K its phonons are strongly damped. Heat then also shifts their frequencies, which is left out, and can change the value by a third or more.", "A separate calculation of its harmonic spectrum, by frozen waves, found no imaginary mode at its own wavevectors.", "The remaining notes are on the crystal's structure and ground state.", "Learned potentials relaxed some other structures of this formula and put them higher, and DFT didn't calculate them, so one may still be lower."]}, "run_times": {"this_property": ["Drawing of randomly displaced supercells: 5 s on 4 vCPUs (Intel Xeon).", "r²SCAN single point, 118 runs: from 7 s (60 atoms, 9 k-points) to 24 s (100 atoms, 12 k-points) on 16 vCPUs, summing to 24 min.", "r²SCAN single point, 28 runs: from 9 s (60 atoms, 4 k-points) to 30 s (60 atoms, 2×2×2 k-mesh) on 4 vCPUs (AMD EPYC), summing to 7.5 min.", "r²SCAN DFPT permittivity and Born charges with their ground state (20 atoms, 72 k-points, further k-points of its own for the field's response): 15 s on 16 vCPUs (AMD EPYC).", "phono3py and FourPhonon, phonon Boltzmann transport with three-phonon scattering and randomly sampled four-phonon processes, after a fit of force constants to given forces (20 atoms, 405 three-phonon q-points): 17 min on 16 vCPUs (Intel Xeon).", "Together these used 11 vCPU-hours."]}}